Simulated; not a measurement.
{"formula": "BiRuSe", "space_group": "P2_1/c", "property": "point defect", "of": {"defect": "As on Se's site"}, "method": {"name": "r²SCAN supercell at one k-point, searched from several starting structures in PBEsol, corrected for its size, and set against HSE06's band edges", "program": "VASP 6.6.1, with our DFT code for the band edges and the permittivity, and pydefect 0.10.1 for the correction", "known_error": "Twenty-four acceptors' levels were 0.26 eV from measured ones on average, and mostly too deep; formation energies were 0.5 eV off for Schottky and Frenkel pairs, nearly all in halides, and a like calculation of neutral oxygen vacancies was 0.8 eV off."}, "notes": ["Charges from +1 to −1 were calculated, in a supercell of 48 atoms whose images lie 9.7 Å apart. There, at one mean-value k-point, away from Γ, VASP relaxed nine defect structures with PBEsol, and then, with r²SCAN, the best at each charge that the defect held. A relaxation stops, often at its first step in the second functional, once it is predicted to gain under 4 meV more in the first or 8 meV in the second, and that gain is counted. One that runs out of steps may have up to 50 meV left. The size correction (after Kumagai and Oba) uses a static permittivity of 35 to 39 by axis.", "This method can miss carriers that trap themselves on low-spin Co in its oxides, so it may miss one on Ru here, and a shallow level may in truth be deep.", "Only the nearest neighbours are listed, so longer bonds may be left out.", "The remaining notes are on the crystal's structure and ground state.", "Without spin–orbit coupling, the gap in r²SCAN of a compound of Pb, Bi or Po can be far wider than the real one, as it is in PbTe and Bi₂Te₃."], "caution": "Some of these results are doubtful; see the notes after them.", "structure": {"cell": {"a": 6.55, "b": 6.444, "c": 6.568, "beta": 113.34}, "sites": [["Bi", "4e", 0.145, 0.1375, 0.3749], ["Ru", "4e", 0.2966, 0.5123, 0.3024], ["Se", "4e", 0.3524, 0.6356, 0.6761]], "relaxed_in": "r²SCAN", "starting_structure": "a calculated one, made by putting other elements into a structure from the Materials Project or the Crystallography Open Database and relaxing it with the learned potential PET-OMat"}, "values": {"host_band_gap_eV": 0.94, "stable_charges": [0, -1], "transition_levels": [{"charges": "0/-1", "above_valence_band_eV": 0.01, "below_conduction_band_eV": 0.94, "kind": "shallow acceptor"}], "formation_energy_with_fermi_level_at_valence_band_top_eV": {"0": 0.77, "-1": 0.77}, "formation_energy_with_fermi_level_in_mid_gap_eV": 0.3, "growth_for_these_energies": {"favours_the_defect": "most", "chemical_potentials_from_elements_at_0_K_eV": {"As": -0.73, "Se": -0.9}, "in_equilibrium_with": ["elemental Bi", "elemental Ru", "solid RuAsSe from our own calculations"]}}, "ground_state": {"method": "r²SCAN", "program": "our DFT code", "energy_above_hull_meV_per_atom": 0, "magnetic_order": "none"}, "notes_on_the_results": {"notes": ["Aligned by the mean electrostatic potential, HSE06's valence-band top lies 0.33 eV below r²SCAN's, and its conduction-band bottom 0.13 eV above r²SCAN's, whose gap is 0.49 eV with the supercell's settings. These values leave out spin–orbit coupling, which narrows the ground state's gap by 0.05 eV. Unless it is said below, a deep level stays put while those edges move, so its depth changes by that edge's shift.", "The level (0/−1) is shallow: no deeper state of its hole was found by a search that began in PBEsol, and a hydrogen-like model with a calculated band mass of 0.63 free-electron masses binds it by under 0.01 eV.", "At a charge of −1, it has 3 Ru at 2.46 Å and 1 Bi at 2.79 Å, where Se had 3 Ru at 2.44 to 2.49 Å and 1 Bi at 2.84 Å.", "With the Fermi level at the valence-band top, the formation energy is 0.97 eV at a charge of +1. By these runs that charge is never stable, and in a larger cell the defect may not keep it.", "With the Fermi level less than 0.17 eV below the conduction-band bottom its energy is below zero, so it would form until it had pushed the Fermi level back."]}, "run_times": {"this_property": ["Our DFT code, r²SCAN single point (12 atoms, 40 k-points): 11 s on 4 vCPUs (AMD EPYC).", "Our DFT code, HSE06 single point with band energies (12 atoms, 64 k-points, bands at 6 k-points): 3.3 min on 16 vCPUs (AMD EPYC).", "Our DFT code, HSE06 single point (12 atoms, 64 k-points): 2.4 min on 16 vCPUs (AMD EPYC).", "Our DFT code, r²SCAN single point with band energies (12 atoms, 80 k-points, bands at 4 k-points): 16 s on 4 vCPUs (AMD EPYC).", "Our DFT code, r²SCAN DFPT Γ-point phonons, permittivity and Born charges with their ground state (12 atoms, 150 k-points, further k-points of its own for the field's response): 4.4 min on 16 vCPUs (AMD EPYC).", "pydefect, finite-size charge corrections, 8 runs: 2 to 3 s each on 4 vCPUs (AMD EPYC), summing to 17 s.", "Its runs, timed or not, include those on the perfect crystal, and any on an element, but not those behind its hull of competing phases."]}}